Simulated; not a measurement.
{"formula": "Sc8CuAg2", "space_group": "C2/m", "property": "Bader charges", "method": {"name": "r²SCAN, with Bader's analysis of the density", "program": "our DFT code", "known_error": "In our tests on over 100 crystals, our DFT code's and VASP's mean charges of an element differed by 0.01 e in the median, and by about 0.3 e at most, in perchlorates, where our DFT code's match a calculation with all the electrons."}, "notes": ["Sites are numbered by element in the order of the structure's list, and are given only where an element's atoms differ by 0.05 e or more.", "A Bader charge is not an oxidation state: in a salt it's usually smaller, and in an alloy it also counts how the atoms share the space.", "Our own script averages the atoms' charges, and gives any maximum of the density on a bond between two like atoms of a non-metal or metalloid to those atoms.", "Electrons between the atoms, as in an electride, count as an atom's unless the density has a maximum there."], "caution": "The crystal's structure or ground state is in some doubt; see the notes after the results.", "values": {"mean_charges_e": {"Sc": 1.15, "Cu": -3.18, "Ag": -3.03}, "charges_of_unlike_sites_e": {"Sc1": 1.0, "Sc2": 1.3, "Sc3": 1.19, "Sc4": 1.13}, "mean_basin_volumes_Å3": {"Sc": 15.4, "Cu": 37.5, "Ag": 38.7}}, "structure": {"cell": {"a": 16.148, "b": 4.861, "c": 6.383, "beta": 107.82}, "sites": [["Sc", "4i", 0.0925, 0, 0.4443], ["Sc", "4i", 0.1619, 0, 0.9669], ["Sc", "4i", 0.3026, 0, 0.7018], ["Sc", "4i", 0.4742, 0, 0.2159], ["Cu", "2a", 0, 0, 0], ["Ag", "4i", 0.3164, 0, 0.2901]], "relaxed_in": "r²SCAN", "starting_structure": "a calculated one from the Alexandria database"}, "ground_state": {"method": "r²SCAN", "program": "our DFT code", "energy_above_hull_meV_per_atom": 40, "magnetic_order": "antiferromagnetic"}, "notes_on_the_results": {"notes": ["The remaining notes are on the crystal's structure and ground state.", "DFT often gives a metal weak moments that the real one lacks, so this one's may not be real."]}, "run_times": {"this_property": ["Our DFT code, r²SCAN single point with Bader charges (22 atoms, 192 k-points, spin-polarised): 3.4 min on 16 vCPUs (AMD EPYC)."]}}